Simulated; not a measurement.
{"what": "The passage of one Y atom through monolayer 1T-SnS₂ with one S vacancy in the upper face.", "series": ["Metals through monolayer 1T-SnS₂ with one S vacancy in the upper face (the metal changes)", "Y through openings in monolayer 1T-SnS₂ (the opening changes)", "Y through sheets with one chalcogen vacancy in the upper face (the sheet changes)"], "method": "Plane-wave PAW DFT in our DFT code, with a smooth cutoff about 330 eV, Gaussian smearing of 0.01 eV, a dipole correction and a search for lower electronic states at each minimum and top. Structures, and every value that names no other method, are from r²SCAN+rVV10 on Γ alone, at its own lattice constant. The values of HSE06+rVV10, rev-vdW-DF2, RPBE are single points at those structures, and not their own minima or saddles. HSE06's rVV10 has our DFT code's own fitted damping. RPBE has no dispersion. Each value under energies includes the change that r²SCAN+rVV10 gave on a Γ-centred 3×3 k-mesh. The periodic cell is neutral, with one guest, and the sheet free-standing, with no substrate, metal film or field. Energies are static, with no zero-point or thermal terms, and with collinear spin and no spin–orbit coupling.", "search": "The learned potential PET-MAD-S 1.6 proposed the structures: it dropped the atom on up to ten spots of each face (or of one, where they're alike) and put it at 16 random places in the sheet, all within 2.7 Å of the defect's middle, and relaxed 9 ways through, of which 3 had their minima relaxed in DFT. The minima and tops given here were then relaxed in r²SCAN+rVV10, with every atom free and the cell fixed, the tops by a climbing elastic band. The atom was also dropped into the widest channel in r²SCAN+rVV10 itself. The path is the lowest over all those hops, which may be joined through copies by symmetry. Hops that looked far lower than the highest weren't climbed. No path was tried on which the atom stays behind in place of one of the sheet's, so a lower route may exist.", "lab_check": "The barriers are unchecked, as we found no measured one for a metal's passage through a known opening. Against related measurements, mostly on supported sheets or bulk crystals, r²SCAN+rVV10 missed two of our marks. Taking a top under the free atom's energy plus 0.3 eV as passable, it gave 4 of 5 reported outcomes (3 of them inferred with DFT's help), but not the only one that was blocked, Au at bilayer silica. For K on graphene it gave a binding 46% (0.46 eV) stronger, and a height just over 7% lower, than those on graphite, against marks of 25% and 7%. It met our marks on 6 bond lengths in graphene's holes (1.2% off on average; 4 are EXAFS fits of N-doped carbon powders) and on adatoms' sites and magnetism (5 of 6 right, but not Co's site).", "known_errors": "The search can miss a lower path or minimum. A second one, with other random starts and twice the effort, moved 5 of 58 random cases' barriers by over 0.1 eV: one down by 0.4 eV (53%), and four up by 8 to 14%. Another learned potential led DFT to a barrier over 0.1 eV lower in 2 of 27 (by 4 to 5%), and to such a deeper minimum in 1 of 28 (by 7% of its binding). Cells about twice as large moved 10 barriers by 0.05 eV on average (1.5% of their mean, but 45% of the smallest), and their binding energies by up to 7%, though the cases that depend most on the k-mesh weren't among them. In 4 cases VASP, on the same structures, differed by up to 0.02 eV in the barrier (at most 8%) and up to 0.13 eV in the binding energy (29% of that one).", "definitions": "A minimum counts if the guest has pulled none of the sheet's atoms from its place and lies within 3.5 Å of the defect's axis, or else only where no other was found. A landing is the lowest such one that an atom dropped from that side relaxed into, which can lie within the sheet, or at which the proposed paths stopped at over 2.0 Å from the middle on that side, if the way from there has the same top. A barrier is the path's top over that landing, so it leaves out the energy to get away again afterwards. The binding energy is the free atom's and the empty sheet's, less that of the deepest minimum that counts, which needn't lie on the path. A height is over the sheet's middle plane, as that lies about the atom. The solid metal is hcp Y. An atom is out of its place if it has lost over half of its bonds or, except at a landing, if the guest has taken its site. Such exchanges weren't searched for, and can lie much deeper.", "empty_sheet": {"cell": "Sn16S31", "unstrained_lattice_constant_A": 3.655, "faces_are_alike": false, "widest_straight_channel_radius_to_the_nuclei_A": 1.97, "cell_moment_muB": {"r²SCAN+rVV10": 0.0, "HSE06+rVV10": 0.0, "rev-vdW-DF2": 0.0, "RPBE": 0.0}, "highest_filled_and_lowest_empty_level_from_the_upper_vacuum_eV": {"r²SCAN+rVV10": [-6.21, -5.1], "HSE06+rVV10": [-6.47, -4.92]}, "about": "This is the lowest form that was found from starts near the plain cut. One whose atoms have hopped to other sites could be lower.", "largest_move_as_the_opening_relaxed_A": 0.54}, "free_atom_moment_muB": {"r²SCAN+rVV10": 1.0, "HSE06+rVV10": 1.0, "rev-vdW-DF2": 1.0, "RPBE": 1.0}, "outcome": "A trap lies on the path, out of which the atom has to climb about 2.6 eV in r²SCAN+rVV10, more than the barrier from above. On the way from below the atom meets a trap, out of which it has to climb about 2.4 eV in r²SCAN+rVV10, more than the barrier from that side.", "energies": {"barrier_from_above_eV": {"r²SCAN+rVV10": 0.71, "HSE06+rVV10": 0.73, "rev-vdW-DF2": 0.53, "RPBE": 0.27}, "barrier_from_below_eV": {"r²SCAN+rVV10": 1.56, "HSE06+rVV10": 1.67, "rev-vdW-DF2": 1.19, "RPBE": 0.84}, "binding_energy_eV": {"r²SCAN+rVV10": 6.93, "HSE06+rVV10": 7.01, "rev-vdW-DF2": 6.71, "RPBE": 5.97}, "top_over_the_free_atom_eV": {"r²SCAN+rVV10": -5.37, "HSE06+rVV10": -5.34, "rev-vdW-DF2": -5.52, "RPBE": -5.13}, "deepest_minimum_over_the_solid_metal_eV": {"r²SCAN+rVV10": -2.59}, "top_over_the_solid_metal_eV": {"r²SCAN+rVV10": -1.03}, "deepest_minimum_over_an_adatom_on_the_perfect_sheet_eV": {"r²SCAN+rVV10": -1.03, "HSE06+rVV10": -1.17, "rev-vdW-DF2": -0.69, "RPBE": -0.74}, "top_over_an_adatom_on_the_perfect_sheet_eV": {"r²SCAN+rVV10": 0.53, "HSE06+rVV10": 0.5, "rev-vdW-DF2": 0.5, "RPBE": 0.1}}, "landing_from_below": {"nearest_neighbours_A": {"S": [2.52, 2.58, 2.58], "Sn": [3.03, 3.03, 3.08]}, "guest_hirshfeld_moment_muB": 0.05, "guest_bader_charge_e": 1.82, "sheet_bonds_opened": ["S–Sn from 2.55 to 3.29 Å", "S–Sn from 2.44 to 3.23 Å"], "largest_move_of_a_sheet_atom_A": 0.67, "cell_moment_muB": {"r²SCAN+rVV10": 1.0, "HSE06+rVV10": 1.0, "rev-vdW-DF2": 1.0, "RPBE": 1.0}, "highest_filled_and_lowest_empty_level_from_the_upper_vacuum_eV": {"r²SCAN+rVV10": [-5.98, -5.45], "HSE06+rVV10": [-6.19, -5.3]}}, "top_of_the_path": {"nearest_neighbours_A": {"S": [2.53, 2.61, 2.65, 2.8], "Sn": [3.13]}, "guest_hirshfeld_moment_muB": 0.03, "guest_bader_charge_e": 1.94, "sheet_bonds_opened": ["S–Sn from 2.54 to 4.63 Å", "S–Sn from 2.57 to 3.47 Å", "S–Sn from 2.55 to 3.49 Å", "S–Sn from 2.63 to 4.78 Å"], "largest_move_of_a_sheet_atom_A": 2.36, "cell_moment_muB": {"r²SCAN+rVV10": 1.0, "HSE06+rVV10": 1.0, "rev-vdW-DF2": 1.0, "RPBE": 1.0}, "highest_filled_and_lowest_empty_level_from_the_upper_vacuum_eV": {"r²SCAN+rVV10": [-6.02, -5.36], "HSE06+rVV10": [-6.21, -5.21]}, "energy_of_bending_the_sheet_alone_eV": 5.08}, "lower_minimum_with_an_atom_of_the_sheet_out_of_its_place": {"under_the_deepest_that_counts_eV": 1.15, "from_the_axis_A": 1.85, "nearest_neighbours_A": {"S": [2.67, 2.69, 2.73, 2.76, 2.85], "Sn": [3.33, 3.42]}, "sheet_bonds_opened": ["S–Sn from 2.54 to 5.13 Å", "S–Sn from 2.57 to 5.13 Å"]}, "structures": {"about": "Cartesian positions in Å, from r²SCAN+rVV10, of the guest and of 24 of the sheet's atoms about its way.", "cell": [[14.62, 0.0, 0.0], [-7.31, 12.662, 0.0], [0.0, 0.0, 17.0]], "empty": ["Sn -1.66 0.96 0.51", "S -1.89 -1.12 -1.50", "Sn -3.61 4.19 0.14", "S -1.78 3.39 1.67", "S -3.45 1.99 -1.14", "Sn -0.08 -2.30 -0.35", "S 1.70 -3.05 1.30", "S 0.00 -4.39 -1.63", "Sn 1.95 1.22 -0.35", "S 3.49 0.05 1.30", "S 1.73 -1.00 -1.58", "Sn -0.02 4.22 0.03", "S 1.86 3.09 1.40", "S 0.03 2.20 -1.50", "S -1.86 5.27 -1.41", "Sn 3.62 -2.09 -0.10", "S 3.81 2.20 -1.63", "S 1.82 5.29 -1.45", "Sn -5.43 1.03 0.14", "S -3.83 -0.15 1.67", "S -5.50 -1.03 -1.41", "S -5.50 3.18 1.57", "Sn -3.67 -2.10 0.03", "S -1.75 -3.16 1.40"], "landing_from_below": ["Y 0.00 0.17 -2.02", "Sn -1.88 1.12 0.15", "S -2.04 -1.42 -1.92", "Sn -3.66 4.25 0.06", "S -1.79 3.25 1.51", "S -3.66 2.13 -1.39", "Sn 0.00 -2.30 -0.18", "S 1.82 -3.12 1.39", "S 0.00 -4.39 -1.51", "Sn 1.88 1.13 0.16", "S 3.68 -0.08 1.48", "S 2.04 -1.42 -1.92", "Sn 0.00 4.29 -0.05", "S 1.79 3.25 1.51", "S 0.00 2.69 -1.95", "S -1.88 5.36 -1.40", "Sn 3.67 -2.12 -0.08", "S 3.66 2.13 -1.39", "S 1.88 5.37 -1.40", "Sn -5.50 1.06 0.03", "S -3.68 -0.08 1.48", "S -5.52 -1.04 -1.46", "S -5.47 3.16 1.53", "Sn -3.67 -2.12 -0.08", "S -1.82 -3.12 1.40"], "top_of_the_path": ["Y -1.32 0.95 -2.74", "Sn -1.72 0.94 0.36", "S -2.74 -1.23 -2.47", "Sn -3.59 4.25 0.14", "S -1.76 3.15 1.61", "S -3.49 2.06 -1.36", "Sn -0.60 -2.51 -2.64", "S 1.72 -2.99 1.34", "S 0.17 -4.74 -1.83", "Sn 1.80 0.98 0.17", "S 3.80 -0.01 1.86", "S 0.82 -0.61 -2.78", "Sn 0.08 4.26 0.16", "S 1.87 3.19 1.61", "S 0.31 2.52 -1.62", "S -1.77 5.32 -1.29", "Sn 3.83 -2.17 0.59", "S 3.73 2.05 -1.22", "S 1.88 5.32 -1.31", "Sn -5.49 1.03 0.13", "S -3.70 -0.15 1.48", "S -5.68 -1.06 -1.36", "S -5.40 3.15 1.55", "Sn -3.72 -2.19 -0.18", "S -1.54 -2.86 0.68"]}, "run_times": ["relaxation with r²SCAN+rVV10 in our DFT code (3 atoms): 7 s on 8 vCPUs (AMD EPYC).", "starting structures, relaxed by the learned potential PET-MAD-S 1.6 (47 atoms): 28 s on 4 vCPUs (AMD EPYC).", "r²SCAN+rVV10 relaxations in our DFT code, with searches for lower electronic states, 28 runs (47 to 48 atoms): 24 to 784 s each on 16 vCPUs (AMD EPYC, Intel Xeon).", "a search for resting places and paths, by the learned potential PET-MAD-S 1.6 (48 atoms): 724 s on 8 vCPUs (AMD EPYC).", "r²SCAN+rVV10 climbing elastic band in our DFT code, with a search for lower electronic states at its top, 8 runs (48 atoms): 342 to 877 s each on 16 vCPUs (AMD EPYC, Intel Xeon).", "single points in our DFT code, with searches for lower electronic states, by r²SCAN+rVV10, rev-vdW-DF2, RPBE, 5 runs (1 to 48 atoms): 49 to 1,291 s each on 16 vCPUs (AMD EPYC, Intel Xeon).", "HSE06+rVV10 single point in our DFT code, started from r²SCAN+rVV10's, with searches for lower electronic states, 3 runs (48 atoms): 20 to 31 s each on one H100.", "single points in our DFT code, with searches for lower electronic states, by r²SCAN+rVV10 (47 atoms): 241 s on 16 vCPUs (AMD EPYC).", "HSE06+rVV10 single point in our DFT code, started from r²SCAN+rVV10's, with searches for lower electronic states, 2 runs (1 to 47 atoms): 14 to 17 s each on one H200.", "r²SCAN+rVV10 relaxation of the solid metal in our DFT code (2 atoms): 35 s on 8 vCPUs (AMD EPYC)."]}